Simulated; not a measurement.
{"formula": "Y2CuFeO6", "space_group": "P2_1/c", "property": "surface energy and band edges", "of": {"face": "(1 0 -1)", "termination": "O, with 2 O at 1.05 Å and Y at 1.97 Å beneath it as cut"}, "method": {"name": "r²SCAN+U (U = 2.5 eV on Fe) on a slab, with HSE06 for the band edges that are marked so", "program": "dft"}, "notes": ["The cut isn't flat, but goes round some atoms.", "With a U, the d or f electrons at a face may have several states, and no other was sought.", "The slab is bare and stoichiometric. A learned potential (PET-OMat) chose its cut and starting positions, from which r²SCAN+U relaxed it, with its middle held.", "The remaining notes are on the crystal's structure and ground state.", "r²SCAN binds monovalent Cu in oxides too weakly against divalent Cu and the metal, by about 0.1 eV for each Cu atom in our test against measurement. So it makes Cu₂O unstable against CuO and Cu, though the real one is stable.", "r²SCAN+U can choose the wrong magnetic order, or give one to a crystal that really has none."], "caution": "Some of these results are doubtful; see the notes after them.", "structure": {"cell": {"a": 5.246, "b": 5.57, "c": 9.153, "beta": 124.63}, "sites": [["Y", "4e", 0.2309, 0.0713, 0.7497], ["Cu", "2a", 0, 0, 0], ["Fe", "2d", 0.5, 0, 0.5], ["O", "4e", 0.1411, 0.1955, 0.4463], ["O", "4e", 0.2523, 0.6984, 0.445], ["O", "4e", 0.3563, 0.0351, 0.25]], "relaxed_in": "r²SCAN+U (U = 2.5 eV on Fe)", "starting_structure": "a calculated one from the Alexandria database", "slab": {"atoms": 60, "thickness_A": 15.7, "surface_cell": {"a": 5.57, "b": 7.53, "gamma": 90.0}}}, "values": {"surface_energy_J_per_m2": null, "ionisation_energy_eV": null, "electron_affinity_eV": null}, "ground_state": {"method": "r²SCAN+U", "program": "dft", "energy_above_hull_meV_per_atom": 8, "magnetic_order": "ferrimagnetic"}, "notes_on_the_results": {"notes": ["The slab, or the cell that it's set against, may not have kept the crystal's state of spins and orbitals, since the slab has under a quarter of that cell's gap. So its figures are unreliable, and none is given as a value.", "The cut breaks 14.3 Y–O (2.29 to 2.47 Å), 9.5 Cu–O (1.98 to 2.00 Å) and 9.5 Fe–O (1.97 to 1.98 Å) bonds per nm², for the two new faces together.", "The remaining notes are on the crystal's structure and ground state.", "The crystal has moments on Cu, which has no U, and in our tests on such compounds the gap in r²SCAN+U was typically a third of HSE06's."], "on_the_method": {"known_error": "None applies, since it gives no value."}}, "run_times": {"this_property": ["The learned potential PET-OMat, first guess at the structure, which DFT may not use (20 atoms): 10 s on 4 vCPUs (AMD EPYC).", "The learned potential PET-OMat, screening and relaxations of candidate slabs, 4 runs: from 88 s (at most 96 atoms, 1 face) to 8.7 min (at most 96 atoms, 14 faces) on 16 vCPUs, summing to 15 min.", "r²SCAN+U relaxation in a fixed cell, 10 runs (spin-polarised, cell with vacuum): from 45 s (40 atoms, 15 k-points, 6 steps) to 5.5 min (80 atoms, 9 k-points, 8 steps) on 16 vCPUs, summing to 26 min.", "r²SCAN+U single point, 18 runs (spin-polarised): from 13 s (20 atoms, 168 k-points) to 3.5 min (120 atoms, 12 k-points, cell with vacuum) on 16 vCPUs, summing to 22 min.", "r²SCAN+U single point with band energies, 6 runs (spin-polarised): from 12 s (20 atoms, 96 k-points, bands at 1 k-point) to 6.7 min (120 atoms, 12 k-points, bands at 17 k-points, cell with vacuum) on 16 vCPUs, summing to 20 min.", "r²SCAN+U single point with band energies (20 atoms, 36 k-points, bands at 1 k-point, spin-polarised): 16 s on 4 vCPUs (AMD EPYC).", "HSE06 single point with band energies (20 atoms, 36 k-points, bands at 6 k-points, spin-polarised): 53 s on 16 vCPUs (Intel Xeon).", "HSE06 single point, 5 runs (spin-polarised, cell with vacuum): from 3.3 min (40 atoms, 9 k-points) to 14 min (80 atoms, 6 k-points) on 16 vCPUs, summing to 42 min.", "Together these used 34 vCPU-hours.", "These runs were for 5 cuts of its faces together."]}}